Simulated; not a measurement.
{"formula": "Ba2Mg12Zn5", "space_group": "R-3m", "property": "orbital make-up of the electronic states", "method": {"name": "r²SCAN, with Löwdin's projections of the states", "program": "our DFT code", "known_error": "In our tests on 61 crystals, our DFT code and VASP agreed within 0.05 eV on a centre and 1 point on a share nine times in ten, but another choice of orbitals often changes a share by 10 to 60% of itself, and typically moves a centre by 0.1 eV, or by 0.3 for an early metal's d and 0.7 for a metal's p."}, "notes": ["Our DFT code projects the states on free atoms' orbitals, made orthogonal by Löwdin's method, and our own script averages over energy, so counts and shares are approximate.", "A shell's centre is the mean energy of the middle 80% of its filled states, over all its element's atoms, and its marks are the means around their 10% and 90% points. Its count includes its share of the bonds, so a formally empty shell has one too.", "In our tests against measurement (in arXiv:1505.05245 and arXiv:2007.11150), r²SCAN put the d states of Zn and Cd 1.6 to 3.2 eV too high.", "Energies are from the Fermi level, and states are counted down to −17 eV. A shell may have gaps between its marks, so its centre is a mean and needn't be a level. Weight in a distant band can pull a mark far out, and the centre too.", "Densities of states are of both spins, and are converged to about 5%, except beside narrow peaks and in dips. Those at the Fermi level are averaged over about 0.1 eV, so beside a steep edge they take in its tail.", "The empty d shell of Ba is projected on for the shares, and not for the counts.", "The d shell of Ba is wide enough to take in part of the neighbours' states, so its weight at the Fermi level can be too high.", "These states are calculated without spin–orbit coupling, which would split Ba 5p."], "caution": "Some of these results are doubtful; see the notes after them.", "structure": {"cell": {"a": 10.178, "c": 14.812}, "sites": [["Ba", "6c", 0, 0, 0.3383], ["Mg", "18f", 0.2876, 0, 0], ["Mg", "18h", 0.1565, 0.8435, 0.1797], ["Zn", "6c", 0, 0, 0.089], ["Zn", "9d", 0.5, 0, 0.5]], "relaxed_in": "r²SCAN", "starting_structure": "a calculated one from the Alexandria database"}, "values": {"filled_shells": {"Ba 5p": {"electrons_per_atom": 6.0, "centre_eV": -13.69, "lower_mark_eV": -13.7, "upper_mark_eV": -13.7}, "Zn 3d": {"electrons_per_atom": 10.0, "centre_eV": -7.35, "lower_mark_eV": -7.5, "upper_mark_eV": -7.1}}, "states_at_the_fermi_level_per_eV_per_atom": 0.51, "mean_states_per_eV_per_atom_in_ranges_from_the_fermi_level": {"−1.5 to 0 eV": 0.44, "−0.3 to 0 eV": 0.51, "0 to 0.3 eV": 0.43, "0 to 1.5 eV": 0.38}, "shares_at_the_fermi_level_percent": {"Ba 5d": 28, "the rest": 72}, "states_at_the_fermi_level_per_eV_per_atom_of_its_element": {"Ba 5d": 1.35, "Zn 3d": 0.005}}, "ground_state": {"method": "r²SCAN", "program": "our DFT code", "energy_above_hull_meV_per_atom": 50, "magnetic_order": "none"}, "notes_on_the_results": {"notes": ["Within 1.5 eV of the Fermi level the density of states, per eV and atom and averaged over about 0.1 eV, is highest (0.52) at +1.45 eV. Within 1.5 eV of the Fermi level it is lowest (0.23) at +0.60 eV.", "The rest of the states lies in shells that aren't named, such as most elements' outer s, or in no orbital, as between the atoms. At the Fermi level it is so large that the named shells are a poor description. Most metals' empty p shells aren't projected on, so their neighbours' counts and shares take in part of that weight."]}, "run_times": {"this_property": ["Our DFT code, r²SCAN single point with density of states, 2 runs (19 atoms, 5×5×5 k-mesh, 9×9×9 k-mesh for the density of states): 34 to 40 s each on 16 vCPUs (AMD EPYC).", "Of these, the runs added for the analysis of the shells (methods run: r²SCAN) used 11 vCPU-minutes.", "Of these, the runs added for the analysis of the Fermi level (methods run: r²SCAN) used 9.1 vCPU-minutes.", "A calculation may also rest on runs that weren't added for it."]}}